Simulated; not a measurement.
{"series": "Core levels of the products of the adsorption of Hhfac on the hydroxylated (100) faces of Si and Ge", "what_changes": "the share of Ge", "about": "These values are gathered from the members' own records, and the series may have further members that aren't given here. A pair of members is compared in the methods that have both. The methods disagree on it if two put it in opposite orders, each by more than any stated margin, and it's otherwise too close to tell if one is within that margin. Signs are counted likewise. A percentage is null where the mean size is within the margin. Agreement between methods doesn't show that they're right.", "quantities": [{"quantity": "O 1s binding energy from the clean face's vacuum level, in eV", "methods_and_checks": ["Plane-wave PAW DFT in VASP 6.6.1, as the difference of total energies with and without a core hole, corrected on a surface for the hole's periodic images. Each functional takes the same structure, which r²SCAN+rVV10 in our DFT code relaxed, mostly from a learned potential's proposal. Each element's binding energies are tied to one measured line, so the functionals' agreement on their size shows little, and it's their changes between members that test them. The runs have a frozen core, and on our test molecules r²SCAN's 2p shifts of Al, Si, P and S were on average 6 to 7% larger than all-electron PySCF's, by up to 0.6 eV, and some metals' were off by as large a share or more. A small shift whose initial- and final-state parts nearly cancel can be off by a larger one. A member with unlike atoms of an element gives the sort that its note names. Unless the quantity names an element, that atom can be of another element from one member to the next, as the one that binds comes first. Outside metals each face has its own zero, its vacuum level, so a change of binding energy between faces includes that of their potentials, and spectra wouldn't show it as it stands. Members can differ in their site and coverage, and their own records have the known errors."], "members": [{"member": "Si(100)-(2×1), with one OH and one H on each dimer, and every OH on the same side of the row", "note": "1s of O in C5H2F6O2, bonded to C, and to Si of the surface; its sort is unchecked against measurements", "r²SCAN": 536.79, "HSE06": 536.76, "PBEsol": 536.82}, {"member": "Si₀.₅Ge₀.₅(100), with OH on each dimer's Si and H on its Ge, on alternate sides of the row", "note": "1s of O in C5H2F6O2, bonded to C, and to Si of the surface; its sort is unchecked against measurements", "r²SCAN": 536.68, "HSE06": 536.64, "PBEsol": 536.71}, {"member": "Ge(100)-(2×1), with one OH and one H on each dimer, and every OH on the same side of the row", "note": "1s of O in C5H2F6O2, bonded to C, and to Ge of the surface; its sort is unchecked against measurements", "r²SCAN": 536.31, "HSE06": 536.35, "PBEsol": 536.36}], "agreement": {"margin": 0.1, "all methods": {"on_each_member's_sign": {"agree": 3, "disagree": 0}, "on_each_pair's_order": {"agree": 3, "disagree": 0}}, "HSE06 against r²SCAN": {"on_each_member's_sign": {"agree": 3, "disagree": 0}, "on_each_pair's_order": {"agree": 3, "disagree": 0}, "mean_difference": -0.01, "mean_absolute_difference_as_percent_of_the_mean_size": 0.0, "mean_absolute_difference_in_changes_between_members_as_percent_of_their_mean_size": 16.7}, "PBEsol against r²SCAN": {"on_each_member's_sign": {"agree": 3, "disagree": 0}, "on_each_pair's_order": {"agree": 3, "disagree": 0}, "mean_difference": 0.0367, "mean_absolute_difference_as_percent_of_the_mean_size": 0.0, "mean_absolute_difference_in_changes_between_members_as_percent_of_their_mean_size": 4.2}}}, {"quantity": "shift from free Hhfac's O bonded to C, in eV", "methods_and_checks": ["Plane-wave PAW DFT in VASP 6.6.1, as the difference of total energies with and without a core hole, corrected on a surface for the hole's periodic images. Each functional takes the same structure, which r²SCAN+rVV10 in our DFT code relaxed, mostly from a learned potential's proposal. Each element's binding energies are tied to one measured line, so the functionals' agreement on their size shows little, and it's their changes between members that test them. The runs have a frozen core, and on our test molecules r²SCAN's 2p shifts of Al, Si, P and S were on average 6 to 7% larger than all-electron PySCF's, by up to 0.6 eV, and some metals' were off by as large a share or more. A small shift whose initial- and final-state parts nearly cancel can be off by a larger one. A member with unlike atoms of an element gives the sort that its note names. Unless the quantity names an element, that atom can be of another element from one member to the next, as the one that binds comes first. Outside metals each face has its own zero, its vacuum level, so a change of binding energy between faces includes that of their potentials, and spectra wouldn't show it as it stands. Members can differ in their site and coverage, and their own records have the known errors."], "members": [{"member": "Si(100)-(2×1), with one OH and one H on each dimer, and every OH on the same side of the row", "note": "1s of O in C5H2F6O2, bonded to C, and to Si of the surface; counted from free Hhfac's O bonded to C; its sort is unchecked against measurements", "HSE06": -2.15}, {"member": "Si₀.₅Ge₀.₅(100), with OH on each dimer's Si and H on its Ge, on alternate sides of the row", "note": "1s of O in C5H2F6O2, bonded to C, and to Si of the surface; counted from free Hhfac's O bonded to C; its sort is unchecked against measurements", "HSE06": -2.27, "PBEsol": -2.24}, {"member": "Ge(100)-(2×1), with one OH and one H on each dimer, and every OH on the same side of the row", "note": "1s of O in C5H2F6O2, bonded to C, and to Ge of the surface; counted from free Hhfac's O bonded to C; its sort is unchecked against measurements", "HSE06": -2.57, "PBEsol": -2.58}]}, {"quantity": "C 1s binding energy from the clean face's vacuum level, in eV", "methods_and_checks": ["Plane-wave PAW DFT in VASP 6.6.1, as the difference of total energies with and without a core hole, corrected on a surface for the hole's periodic images. Each functional takes the same structure, which r²SCAN+rVV10 in our DFT code relaxed, mostly from a learned potential's proposal. Each element's binding energies are tied to one measured line, so the functionals' agreement on their size shows little, and it's their changes between members that test them. The runs have a frozen core, and on our test molecules r²SCAN's 2p shifts of Al, Si, P and S were on average 6 to 7% larger than all-electron PySCF's, by up to 0.6 eV, and some metals' were off by as large a share or more. A small shift whose initial- and final-state parts nearly cancel can be off by a larger one. A member with unlike atoms of an element gives the sort that its note names. Unless the quantity names an element, that atom can be of another element from one member to the next, as the one that binds comes first. Outside metals each face has its own zero, its vacuum level, so a change of binding energy between faces includes that of their potentials, and spectra wouldn't show it as it stands. Members can differ in their site and coverage, and their own records have the known errors."], "members": [{"member": "Si(100)-(2×1), with one OH and one H on each dimer, and every OH on the same side of the row", "note": "1s of C in C5H2F6O2, bonded to O and 2 C, and to Si of the surface; its sort is unchecked against measurements", "r²SCAN": 291.28, "HSE06": 291.42, "PBEsol": 291.27}, {"member": "Si₀.₅Ge₀.₅(100), with OH on each dimer's Si and H on its Ge, on alternate sides of the row", "note": "1s of C in C5H2F6O2, bonded to O and 2 C, and to Ge of the surface; its sort is unchecked against measurements", "r²SCAN": 291.16, "HSE06": 291.29, "PBEsol": 291.16}, {"member": "Ge(100)-(2×1), with one OH and one H on each dimer, and every OH on the same side of the row", "note": "1s of C in C5H2F6O2, bonded to O and 2 C, and to O of the surface; its sort is unchecked against measurements", "r²SCAN": 293.12, "HSE06": 293.31, "PBEsol": 293.03}], "agreement": {"margin": 0.1, "all methods": {"on_each_member's_sign": {"agree": 3, "disagree": 0}, "on_each_pair's_order": {"agree": 3, "disagree": 0}}, "HSE06 against r²SCAN": {"on_each_member's_sign": {"agree": 3, "disagree": 0}, "on_each_pair's_order": {"agree": 3, "disagree": 0}, "mean_difference": 0.153, "mean_absolute_difference_as_percent_of_the_mean_size": 0.1, "mean_absolute_difference_in_changes_between_members_as_percent_of_their_mean_size": 3.1}, "PBEsol against r²SCAN": {"on_each_member's_sign": {"agree": 3, "disagree": 0}, "on_each_pair's_order": {"agree": 3, "disagree": 0}, "mean_difference": -0.0333, "mean_absolute_difference_as_percent_of_the_mean_size": 0.0, "mean_absolute_difference_in_changes_between_members_as_percent_of_their_mean_size": 4.6}}}, {"quantity": "shift from free Hhfac's C bonded to O and 2 C, in eV", "methods_and_checks": ["Plane-wave PAW DFT in VASP 6.6.1, as the difference of total energies with and without a core hole, corrected on a surface for the hole's periodic images. Each functional takes the same structure, which r²SCAN+rVV10 in our DFT code relaxed, mostly from a learned potential's proposal. Each element's binding energies are tied to one measured line, so the functionals' agreement on their size shows little, and it's their changes between members that test them. The runs have a frozen core, and on our test molecules r²SCAN's 2p shifts of Al, Si, P and S were on average 6 to 7% larger than all-electron PySCF's, by up to 0.6 eV, and some metals' were off by as large a share or more. A small shift whose initial- and final-state parts nearly cancel can be off by a larger one. A member with unlike atoms of an element gives the sort that its note names. Unless the quantity names an element, that atom can be of another element from one member to the next, as the one that binds comes first. Outside metals each face has its own zero, its vacuum level, so a change of binding energy between faces includes that of their potentials, and spectra wouldn't show it as it stands. Members can differ in their site and coverage, and their own records have the known errors."], "members": [{"member": "Si(100)-(2×1), with one OH and one H on each dimer, and every OH on the same side of the row", "note": "1s of C in C5H2F6O2, bonded to O and 2 C, and to Si of the surface; counted from free Hhfac's C bonded to O and 2 C (the one at 294.47 eV in r²SCAN, 1.23, 1.43 and 1.54 Å from its heavy neighbours); its sort is unchecked against measurements", "r²SCAN": -3.19, "HSE06": -3.31, "PBEsol": -3.09}, {"member": "Si₀.₅Ge₀.₅(100), with OH on each dimer's Si and H on its Ge, on alternate sides of the row", "note": "1s of C in C5H2F6O2, bonded to O and 2 C, and to Ge of the surface; counted from free Hhfac's C bonded to O and 2 C (the one at 294.47 eV in r²SCAN, 1.23, 1.43 and 1.54 Å from its heavy neighbours); its sort is unchecked against measurements", "r²SCAN": -3.31, "HSE06": -3.44, "PBEsol": -3.2}, {"member": "Ge(100)-(2×1), with one OH and one H on each dimer, and every OH on the same side of the row", "note": "1s of C in C5H2F6O2, bonded to O and 2 C, and to O of the surface; counted from free Hhfac's C bonded to O and 2 C (the one at 294.47 eV in r²SCAN, 1.23, 1.43 and 1.54 Å from its heavy neighbours); its sort is unchecked against measurements", "r²SCAN": -1.34, "HSE06": -1.42, "PBEsol": -1.33}], "agreement": {"margin": 0.1, "all methods": {"on_each_member's_sign": {"agree": 3, "disagree": 0}, "on_each_pair's_order": {"agree": 3, "disagree": 0}}, "HSE06 against r²SCAN": {"on_each_member's_sign": {"agree": 3, "disagree": 0}, "on_each_pair's_order": {"agree": 3, "disagree": 0}, "mean_difference": -0.11, "mean_absolute_difference_as_percent_of_the_mean_size": 4.2, "mean_absolute_difference_in_changes_between_members_as_percent_of_their_mean_size": 2.5}, "PBEsol against r²SCAN": {"on_each_member's_sign": {"agree": 3, "disagree": 0}, "on_each_pair's_order": {"agree": 3, "disagree": 0}, "mean_difference": 0.0733, "mean_absolute_difference_as_percent_of_the_mean_size": 2.8, "mean_absolute_difference_in_changes_between_members_as_percent_of_their_mean_size": 5.1}}}, {"quantity": "F 1s binding energy from the clean face's vacuum level, in eV", "methods_and_checks": ["Plane-wave PAW DFT in VASP 6.6.1, as the difference of total energies with and without a core hole, corrected on a surface for the hole's periodic images. Each functional takes the same structure, which r²SCAN+rVV10 in our DFT code relaxed, mostly from a learned potential's proposal. Each element's binding energies are tied to one measured line, so the functionals' agreement on their size shows little, and it's their changes between members that test them. The runs have a frozen core, and on our test molecules r²SCAN's 2p shifts of Al, Si, P and S were on average 6 to 7% larger than all-electron PySCF's, by up to 0.6 eV, and some metals' were off by as large a share or more. A small shift whose initial- and final-state parts nearly cancel can be off by a larger one. A member with unlike atoms of an element gives the sort that its note names. Unless the quantity names an element, that atom can be of another element from one member to the next, as the one that binds comes first. Outside metals each face has its own zero, its vacuum level, so a change of binding energy between faces includes that of their potentials, and spectra wouldn't show it as it stands. Members can differ in their site and coverage, and their own records have the known errors."], "members": [{"member": "Si(100)-(2×1), with one OH and one H on each dimer, and every OH on the same side of the row", "note": "1s of F in C5H2F6O2, bonded to C; its sort is unchecked against measurements", "r²SCAN": 692.23, "HSE06": 692.23, "PBEsol": 692.18}, {"member": "Si₀.₅Ge₀.₅(100), with OH on each dimer's Si and H on its Ge, on alternate sides of the row", "note": "1s of F in C5H2F6O2, bonded to C; its sort is unchecked against measurements", "r²SCAN": 692.41, "HSE06": 692.41, "PBEsol": 692.37}, {"member": "Ge(100)-(2×1), with one OH and one H on each dimer, and every OH on the same side of the row", "note": "1s of F in C5H2F6O2, bonded to C; its sort is unchecked against measurements", "r²SCAN": 692.46, "HSE06": 692.49, "PBEsol": 692.41}], "agreement": {"margin": 0.1, "all methods": {"on_each_member's_sign": {"agree": 3, "disagree": 0}, "on_each_pair's_order": {"agree": 2, "disagree": 0, "too_close_to_tell": 1}}, "HSE06 against r²SCAN": {"on_each_member's_sign": {"agree": 3, "disagree": 0}, "on_each_pair's_order": {"agree": 2, "disagree": 0, "too_close_to_tell": 1}, "mean_difference": 0.01, "mean_absolute_difference_as_percent_of_the_mean_size": 0.0, "mean_absolute_difference_in_changes_between_members_as_percent_of_their_mean_size": 13.0}, "PBEsol against r²SCAN": {"on_each_member's_sign": {"agree": 3, "disagree": 0}, "on_each_pair's_order": {"agree": 2, "disagree": 0, "too_close_to_tell": 1}, "mean_difference": -0.0467, "mean_absolute_difference_as_percent_of_the_mean_size": 0.0, "mean_absolute_difference_in_changes_between_members_as_percent_of_their_mean_size": 4.3}}}, {"quantity": "shift from free Hhfac's F bonded to C, in eV", "methods_and_checks": ["Plane-wave PAW DFT in VASP 6.6.1, as the difference of total energies with and without a core hole, corrected on a surface for the hole's periodic images. Each functional takes the same structure, which r²SCAN+rVV10 in our DFT code relaxed, mostly from a learned potential's proposal. Each element's binding energies are tied to one measured line, so the functionals' agreement on their size shows little, and it's their changes between members that test them. The runs have a frozen core, and on our test molecules r²SCAN's 2p shifts of Al, Si, P and S were on average 6 to 7% larger than all-electron PySCF's, by up to 0.6 eV, and some metals' were off by as large a share or more. A small shift whose initial- and final-state parts nearly cancel can be off by a larger one. A member with unlike atoms of an element gives the sort that its note names. Unless the quantity names an element, that atom can be of another element from one member to the next, as the one that binds comes first. Outside metals each face has its own zero, its vacuum level, so a change of binding energy between faces includes that of their potentials, and spectra wouldn't show it as it stands. Members can differ in their site and coverage, and their own records have the known errors."], "members": [{"member": "Si(100)-(2×1), with one OH and one H on each dimer, and every OH on the same side of the row", "note": "1s of F in C5H2F6O2, bonded to C; counted from free Hhfac's F bonded to C (the mean of 6 such atoms, at 694.49 eV in r²SCAN, which lie from 694.41 to 694.63); its sort is unchecked against measurements", "r²SCAN": -2.25, "HSE06": -2.3, "PBEsol": -2.27}, {"member": "Si₀.₅Ge₀.₅(100), with OH on each dimer's Si and H on its Ge, on alternate sides of the row", "note": "1s of F in C5H2F6O2, bonded to C; counted from free Hhfac's F bonded to C (the mean of 6 such atoms, at 694.49 eV in r²SCAN, which lie from 694.41 to 694.63); its sort is unchecked against measurements", "r²SCAN": -2.08, "PBEsol": -2.08}, {"member": "Ge(100)-(2×1), with one OH and one H on each dimer, and every OH on the same side of the row", "note": "1s of F in C5H2F6O2, bonded to C; counted from free Hhfac's F bonded to C (the mean of 6 such atoms, at 694.49 eV in r²SCAN, which lie from 694.41 to 694.63); its sort is unchecked against measurements", "r²SCAN": -2.03, "HSE06": -2.04, "PBEsol": -2.04}]}, {"quantity": "shift from free Hhfac's O bonded to H and C, in eV", "methods_and_checks": ["Plane-wave PAW DFT in VASP 6.6.1, as the difference of total energies with and without a core hole, corrected on a surface for the hole's periodic images. Each functional takes the same structure, which r²SCAN+rVV10 in our DFT code relaxed, mostly from a learned potential's proposal. Each element's binding energies are tied to one measured line, so the functionals' agreement on their size shows little, and it's their changes between members that test them. The runs have a frozen core, and on our test molecules r²SCAN's 2p shifts of Al, Si, P and S were on average 6 to 7% larger than all-electron PySCF's, by up to 0.6 eV, and some metals' were off by as large a share or more. A small shift whose initial- and final-state parts nearly cancel can be off by a larger one. A member with unlike atoms of an element gives the sort that its note names. Unless the quantity names an element, that atom can be of another element from one member to the next, as the one that binds comes first. Outside metals each face has its own zero, its vacuum level, so a change of binding energy between faces includes that of their potentials, and spectra wouldn't show it as it stands. Members can differ in their site and coverage, and their own records have the known errors."], "members": [{"member": "Si(100)-(2×1), with one OH and one H on each dimer, and every OH on the same side of the row", "note": "1s of O in C5H2F6O2, bonded to H and C; counted from free Hhfac's O bonded to H and C; its sort is unchecked against measurements", "r²SCAN": -2.16, "HSE06": -2.16, "PBEsol": -2.16}, {"member": "Si₀.₅Ge₀.₅(100), with OH on each dimer's Si and H on its Ge, on alternate sides of the row", "note": "1s of O in C5H2F6O2, bonded to H and C; counted from free Hhfac's O bonded to H and C; its sort is unchecked against measurements", "r²SCAN": -2.61, "HSE06": -2.63, "PBEsol": -2.62}, {"member": "Ge(100)-(2×1), with one OH and one H on each dimer, and every OH on the same side of the row", "note": "1s of O in C5H2F6O2, bonded to H and C; counted from free Hhfac's O bonded to H and C; its sort is unchecked against measurements", "r²SCAN": -2.11, "HSE06": -2.1, "PBEsol": -2.13}], "agreement": {"margin": 0.1, "all methods": {"on_each_member's_sign": {"agree": 3, "disagree": 0}, "on_each_pair's_order": {"agree": 2, "disagree": 0, "too_close_to_tell": 1}}, "HSE06 against r²SCAN": {"on_each_member's_sign": {"agree": 3, "disagree": 0}, "on_each_pair's_order": {"agree": 2, "disagree": 0, "too_close_to_tell": 1}, "mean_difference": -0.00333, "mean_absolute_difference_as_percent_of_the_mean_size": 0.4, "mean_absolute_difference_in_changes_between_members_as_percent_of_their_mean_size": 6.0}, "PBEsol against r²SCAN": {"on_each_member's_sign": {"agree": 3, "disagree": 0}, "on_each_pair's_order": {"agree": 2, "disagree": 0, "too_close_to_tell": 1}, "mean_difference": -0.01, "mean_absolute_difference_as_percent_of_the_mean_size": 0.4, "mean_absolute_difference_in_changes_between_members_as_percent_of_their_mean_size": 4.0}}}, {"quantity": "shift from free Hhfac's C bonded to 3 F and C, in eV", "methods_and_checks": ["Plane-wave PAW DFT in VASP 6.6.1, as the difference of total energies with and without a core hole, corrected on a surface for the hole's periodic images. Each functional takes the same structure, which r²SCAN+rVV10 in our DFT code relaxed, mostly from a learned potential's proposal. Each element's binding energies are tied to one measured line, so the functionals' agreement on their size shows little, and it's their changes between members that test them. The runs have a frozen core, and on our test molecules r²SCAN's 2p shifts of Al, Si, P and S were on average 6 to 7% larger than all-electron PySCF's, by up to 0.6 eV, and some metals' were off by as large a share or more. A small shift whose initial- and final-state parts nearly cancel can be off by a larger one. A member with unlike atoms of an element gives the sort that its note names. Unless the quantity names an element, that atom can be of another element from one member to the next, as the one that binds comes first. Outside metals each face has its own zero, its vacuum level, so a change of binding energy between faces includes that of their potentials, and spectra wouldn't show it as it stands. Members can differ in their site and coverage, and their own records have the known errors."], "members": [{"member": "Si(100)-(2×1), with one OH and one H on each dimer, and every OH on the same side of the row", "note": "1s of C in C5H2F6O2, bonded to 3 F and C; counted from free Hhfac's C bonded to 3 F and C (the one at 298.76 eV in r²SCAN, 1.32, 1.34, 1.35 and 1.54 Å from its heavy neighbours); its own record has a doubt; its sort is unchecked against measurements. Its energy was slow to settle, probably as electrons drifted into a level that the hole pulls down, so every functional's value may include some or all of that transfer. Of its like atoms that share a line, only the one with the hole gives the shift. They differ in the gas, so a step to another member can include a change of atom.", "r²SCAN": -2.41, "HSE06": -2.45, "PBEsol": -2.42}, {"member": "Si₀.₅Ge₀.₅(100), with OH on each dimer's Si and H on its Ge, on alternate sides of the row", "note": "1s of C in C5H2F6O2, bonded to 3 F and C; counted from free Hhfac's C bonded to 3 F and C (the one at 299.11 eV in r²SCAN, 1.34, 1.34, 1.34 and 1.52 Å from its heavy neighbours); its own record has a doubt; its sort is unchecked against measurements. Its energy was slow to settle, probably as electrons drifted into a level that the hole pulls down, so every functional's value may include some or all of that transfer. Of its like atoms that share a line, only the one with the hole gives the shift. They differ in the gas, so a step to another member can include a change of atom.", "r²SCAN": -2.46, "HSE06": -2.47, "PBEsol": -2.46}, {"member": "Ge(100)-(2×1), with one OH and one H on each dimer, and every OH on the same side of the row", "note": "1s of C in C5H2F6O2, bonded to 3 F and C; counted from free Hhfac's C bonded to 3 F and C (the one at 298.76 eV in r²SCAN, 1.32, 1.34, 1.35 and 1.54 Å from its heavy neighbours); its sort is unchecked against measurements. Of its like atoms that share a line, only the one with the hole gives the shift. They differ in the gas, so a step to another member can include a change of atom.", "r²SCAN": -2.07, "HSE06": -2.09, "PBEsol": -2.06}], "agreement": {"margin": 0.1, "all methods": {"on_each_member's_sign": {"agree": 3, "disagree": 0}, "on_each_pair's_order": {"agree": 2, "disagree": 0, "too_close_to_tell": 1}}, "HSE06 against r²SCAN": {"on_each_member's_sign": {"agree": 3, "disagree": 0}, "on_each_pair's_order": {"agree": 2, "disagree": 0, "too_close_to_tell": 1}, "mean_difference": -0.0233, "mean_absolute_difference_as_percent_of_the_mean_size": 1.0, "mean_absolute_difference_in_changes_between_members_as_percent_of_their_mean_size": 7.7}, "PBEsol against r²SCAN": {"on_each_member's_sign": {"agree": 3, "disagree": 0}, "on_each_pair's_order": {"agree": 2, "disagree": 0, "too_close_to_tell": 1}, "mean_difference": 0.0, "mean_absolute_difference_as_percent_of_the_mean_size": 0.3, "mean_absolute_difference_in_changes_between_members_as_percent_of_their_mean_size": 5.1}}}, {"quantity": "shift from free Hhfac's C bonded to H and 2 C, in eV", "methods_and_checks": ["Plane-wave PAW DFT in VASP 6.6.1, as the difference of total energies with and without a core hole, corrected on a surface for the hole's periodic images. Each functional takes the same structure, which r²SCAN+rVV10 in our DFT code relaxed, mostly from a learned potential's proposal. Each element's binding energies are tied to one measured line, so the functionals' agreement on their size shows little, and it's their changes between members that test them. The runs have a frozen core, and on our test molecules r²SCAN's 2p shifts of Al, Si, P and S were on average 6 to 7% larger than all-electron PySCF's, by up to 0.6 eV, and some metals' were off by as large a share or more. A small shift whose initial- and final-state parts nearly cancel can be off by a larger one. A member with unlike atoms of an element gives the sort that its note names. Unless the quantity names an element, that atom can be of another element from one member to the next, as the one that binds comes first. Outside metals each face has its own zero, its vacuum level, so a change of binding energy between faces includes that of their potentials, and spectra wouldn't show it as it stands. Members can differ in their site and coverage, and their own records have the known errors."], "members": [{"member": "Si(100)-(2×1), with one OH and one H on each dimer, and every OH on the same side of the row", "note": "1s of C in C5H2F6O2, bonded to H and 2 C; counted from free Hhfac's C bonded to H and 2 C; its sort is unchecked against measurements", "r²SCAN": -2.44, "HSE06": -2.39, "PBEsol": -2.43}, {"member": "Si₀.₅Ge₀.₅(100), with OH on each dimer's Si and H on its Ge, on alternate sides of the row", "note": "1s of C in C5H2F6O2, bonded to H and 2 C; counted from free Hhfac's C bonded to H and 2 C; its sort is unchecked against measurements", "r²SCAN": -2.8, "HSE06": -2.78, "PBEsol": -2.79}, {"member": "Ge(100)-(2×1), with one OH and one H on each dimer, and every OH on the same side of the row", "note": "1s of C in C5H2F6O2, bonded to H and 2 C; counted from free Hhfac's C bonded to H and 2 C; its sort is unchecked against measurements", "r²SCAN": -2.31, "HSE06": -2.25, "PBEsol": -2.32}], "agreement": {"margin": 0.1, "all methods": {"on_each_member's_sign": {"agree": 3, "disagree": 0}, "on_each_pair's_order": {"agree": 3, "disagree": 0}}, "HSE06 against r²SCAN": {"on_each_member's_sign": {"agree": 3, "disagree": 0}, "on_each_pair's_order": {"agree": 3, "disagree": 0}, "mean_difference": 0.0433, "mean_absolute_difference_as_percent_of_the_mean_size": 1.7, "mean_absolute_difference_in_changes_between_members_as_percent_of_their_mean_size": 8.2}, "PBEsol against r²SCAN": {"on_each_member's_sign": {"agree": 3, "disagree": 0}, "on_each_pair's_order": {"agree": 3, "disagree": 0}, "mean_difference": 0.00333, "mean_absolute_difference_as_percent_of_the_mean_size": 0.4, "mean_absolute_difference_in_changes_between_members_as_percent_of_their_mean_size": 4.1}}}, {"quantity": "shift from the substrate's own line, of a surface atom that the species has changed, in eV", "methods_and_checks": ["Plane-wave PAW DFT in VASP 6.6.1, as the difference of total energies with and without a core hole, corrected on a surface for the hole's periodic images. Each functional takes the same structure, which r²SCAN+rVV10 in our DFT code relaxed, mostly from a learned potential's proposal. Each element's binding energies are tied to one measured line, so the functionals' agreement on their size shows little, and it's their changes between members that test them. The runs have a frozen core, and on our test molecules r²SCAN's 2p shifts of Al, Si, P and S were on average 6 to 7% larger than all-electron PySCF's, by up to 0.6 eV, and some metals' were off by as large a share or more. A small shift whose initial- and final-state parts nearly cancel can be off by a larger one. A member with unlike atoms of an element gives the sort that its note names. Unless the quantity names an element, that atom can be of another element from one member to the next, as the one that binds comes first. Outside metals each face has its own zero, its vacuum level, so a change of binding energy between faces includes that of their potentials, and spectra wouldn't show it as it stands. Members can differ in their site and coverage, and their own records have the known errors."], "members": [{"member": "Si(100)-(2×1), with one OH and one H on each dimer, and every OH on the same side of the row", "note": "2p3/2 of surface Si bonded to O and 2 Si, and to O of the species; its sort is unchecked against measurements", "r²SCAN": 1.93, "HSE06": 1.92, "PBEsol": 1.73}, {"member": "Si₀.₅Ge₀.₅(100), with OH on each dimer's Si and H on its Ge, on alternate sides of the row", "note": "2p3/2 of surface Si bonded to O, Si and Ge, and to O of the species; its sort is unchecked against measurements", "r²SCAN": 1.77, "HSE06": 1.77, "PBEsol": 1.58}, {"member": "Ge(100)-(2×1), with one OH and one H on each dimer, and every OH on the same side of the row", "note": "3d5/2 of surface Ge bonded to 3 Ge, and to O of the species; its sort is unchecked against measurements", "r²SCAN": 0.66, "HSE06": 0.69, "PBEsol": 0.6}], "agreement": {"margin": 0.1, "all methods": {"on_each_member's_sign": {"agree": 3, "disagree": 0}, "on_each_pair's_order": {"agree": 3, "disagree": 0}}, "HSE06 against r²SCAN": {"on_each_member's_sign": {"agree": 3, "disagree": 0}, "on_each_pair's_order": {"agree": 3, "disagree": 0}, "mean_difference": 0.00667, "mean_absolute_difference_as_percent_of_the_mean_size": 0.9, "mean_absolute_difference_in_changes_between_members_as_percent_of_their_mean_size": 3.1}, "PBEsol against r²SCAN": {"on_each_member's_sign": {"agree": 3, "disagree": 0}, "on_each_pair's_order": {"agree": 3, "disagree": 0}, "mean_difference": -0.15, "mean_absolute_difference_as_percent_of_the_mean_size": 10.3, "mean_absolute_difference_in_changes_between_members_as_percent_of_their_mean_size": 11.0}}}]}